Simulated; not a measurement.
{"material": "amorphous SiO₂/largely crystalline HfO₂ with an oxide layer of 75% P and 25% Dy", "family": "dipole layers between amorphous silica and largely crystalline hafnia", "design": {"dopant": "Dy", "codopant": "P", "share": 75}, "added_cations_1e14_per_cm2": {"Dy": 1.81, "P": 5.44}, "method": "Learned potentials made this structure. NEP89 quenched the two films, and PET-MAD relaxed them, and then, with every mass set to 25 u, melted the middle of the stack at 5000 K, held it at 3200 K for 4.5 ps, cooled it to 1400 K in 9 ps and then to 100 K, and relaxed it. r²SCAN in our DFT code at 500 eV (PAW, Γ point, dipole correction) then relaxed it for up to 12 steps, towards 0.12 eV/Å. Atoms tagged 0 stayed where the potentials put them, and those tagged 2 moved as one body. The undoped stacks' and crystalline oxides' values were calculated beforehand in our DFT code, with the same PAW files. A threshold shift is the vacuum step of a blank, which is the same stack with a layer of HfO₂, less this stack's. The learned potential is poor for open 4f shells, so it melted Y in place of Dy, and only the DFT relaxation tells the two apart. There Dy is trivalent, with its 4f electrons held in the core, so their levels are left out of the gap. In trials with P alone, no chain of bonds joined the silica to the hafnia in 3 of 16 cells. The shift of such a cell is that of two separate faces with the oxide between them, and not of a bonded gate stack.", "check_against_measurements": "This method missed its check: for six elements, differences between mean shifts were 0.32 V off, where 0.25 was allowed and predicting no change gives 0.44. That supports a large change's direction, and not its size. The other quantities are unchecked. Measured with Dy alone, in other stacks: about −0.25 V from a 1 nm cap, of which an unknown share reached the interface (Van Elshocht et al., Journal of Vacuum Science and Technology B 27, 209, 2009). No measured shift was compared for P.", "limits": "There is no silicon channel, gate metal or fixed charge, and the layer was put at the interface by hand. The potentials have no explicit long-range electrostatics. PET-MAD's energies favour large dipoles more than r²SCAN's do, so it probably exaggerates differences between layers. The slab's free faces can set its gap. The melt's height is fixed by an assumed volume for each oxide, which the added thickness mostly repeats.", "note": "This is one small glass. Its step scatters from glass to glass by 0.6 to 1.2 V, depending on the layer, so only the mean of many is a prediction. A state's shares are as our DFT code divides it among the atoms, and another division would give other shares.", "caution": "Some of these results are doubtful; see the notes after them.", "zero_of_the_shifts": "The blank only adds HfO₂ to HfO₂, which should shift nothing, yet its vacuum step lies 0.26 ± 0.05 V from that of the stack with no layer, for an unknown cause. So the zero of these shifts is unsure by about that much, and those from the blank were mostly more negative than the measured ones.", "threshold_shift_of_all_cells_V": {"mean": -0.463, "standard_error": 0.103, "cells": 126, "mean_from_the_stack_with_no_layer": -0.189}, "r2SCAN": {"vacuum_step_hafnia_less_silica_eV": -0.809, "slab_gap_eV": 4.463, "highest_filled_state_shares": {"O": 0.95, "Si": 0.0, "Hf": 0.05, "Dy": 0.0, "P": 0.0}, "lowest_empty_state_shares": {"O": 0.4, "Si": 0.0, "Hf": 0.6, "Dy": 0.0, "P": 0.0}, "threshold_shift_V": -0.189, "largest_force_left_eV_per_angstrom": 0.097, "dopants": {"Dy": {"effective_coordination_number": 4.81, "oxygen_bond_angstrom": 2.2, "share_of_its_oxygens_on_Si": 0.1, "share_of_its_oxygens_on_Hf": 0.4}, "P": {"effective_coordination_number": 3.92, "oxygen_bond_angstrom": 1.535, "share_of_its_oxygens_on_Si": 0.25, "share_of_its_oxygens_on_Hf": 0.54}}, "Si_O_Si_bridges": 44, "oxygens_on_one_Si": 8, "O_O_bonds": 0}, "structure_from_the_learned_potentials": {"cell_angstrom": [10.5, 10.5, 30.0], "elements": "O O Si Si Si Si O Si O O O Si O O O O O O O O Si Si Si Si O O O O O O O Si O O O O O O Si O Si O O O Si Si Si Si O O Si Si Si O O O Si O O O O O O Si Si Si O O O O O O Hf O O O Hf O Hf O O Hf Hf O Hf O O O O Hf O Hf Hf O O O O O O O O O O O O O O O O Hf O O Hf Hf O Hf O O O O Hf Hf Hf O Hf Hf Hf Hf O O O O O O Hf O O O O Hf Hf O O Hf O Dy O P O O P Dy O O P P O O O O O O O O O O O O P P", "tags": "01000011111001110101001001000010001001101101101111101111101100010011000011211122222122212221112211222121211111121222211212121221121122211211212111111111111111111111111111", "positions_angstrom": [[1.488, 1.186, 6.918], [3.931, 1.402, 10.066], [5.208, 3.607, 6.262], [2.001, 6.512, 8.483], [0.108, 1.765, 7.613], [2.524, 10.424, 6.692], [0.428, 3.755, 10.978], [8.367, 0.97, 12.042], [3.4, 3.56, 11.417], [3.954, 1.483, 12.849], [7.264, 2.202, 12.012], [10.142, 4.735, 7.913], [2.964, 9.984, 8.211], [9.804, 8.577, 10.048], [4.705, 9.453, 10.112], [8.255, 0.02, 13.301], [0.076, 7.246, 5.119], [7.117, 8.522, 10.687], [6.92, 10.474, 6.131], [5.901, 0.026, 12.218], [5.449, 0.636, 6.465], [6.545, 5.991, 6.404], [4.401, 4.809, 11.523], [3.738, 6.014, 6.127], [5.057, 3.62, 7.879], [6.637, 3.768, 9.876], [7.717, 6.801, 5.648], [5.443, 2.107, 5.785], [2.614, 6.814, 5.295], [1.752, 9.341, 5.76], [1.816, 7.279, 9.912], [5.653, 4.68, 8.942], [9.348, 0.839, 7.103], [1.266, 7.563, 7.487], [6.622, 8.235, 14.642], [9.539, 5.99, 7.092], [3.376, 6.123, 7.712], [5.244, 8.129, 12.474], [9.702, 4.783, 10.758], [9.103, 8.836, 6.234], [5.772, 9.188, 11.291], [0.209, 1.728, 9.247], [10.342, 3.314, 7.132], [9.816, 1.664, 11.894], [7.057, 3.691, 11.448], [9.23, 7.217, 6.048], [3.287, 1.962, 11.445], [5.18, 0.702, 13.522], [4.64, 5.373, 10.014], [9.201, 4.583, 9.221], [0.4, 2.14, 10.829], [4.172, 0.146, 9.09], [3.209, 6.159, 13.913], [8.419, 4.52, 11.695], [10.217, 6.258, 11.126], [0.967, 8.371, 12.099], [0.439, 7.631, 10.74], [7.96, 9.428, 8.328], [1.766, 1.498, 11.385], [8.273, 0.254, 10.564], [6.523, 4.466, 5.836], [3.907, 4.44, 5.699], [3.986, 0.092, 5.945], [8.335, 9.302, 9.894], [1.427, 7.761, 5.87], [8.323, 10.082, 6.901], [5.802, 4.388, 12.228], [3.693, 5.943, 12.41], [5.176, 6.732, 5.937], [1.083, 5.178, 8.523], [6.45, 5.825, 8.055], [5.37, 0.556, 8.084], [7.511, 1.254, 20.768], [6.0, 7.926, 20.009], [7.496, 4.216, 23.059], [8.724, 2.804, 20.63], [2.378, 3.557, 15.988], [7.473, 10.3, 19.262], [7.496, 7.996, 24.438], [0.501, 6.75, 22.857], [3.996, 4.221, 23.069], [5.747, 5.332, 23.342], [3.994, 7.999, 24.444], [9.175, 5.567, 21.265], [5.746, 0.088, 23.351], [0.496, 4.22, 23.068], [9.246, 1.45, 24.831], [9.167, 9.339, 17.275], [2.245, 1.455, 24.838], [3.996, 2.751, 24.462], [5.746, 1.452, 24.828], [0.267, 6.321, 20.356], [7.532, 6.586, 20.56], [0.712, 2.309, 16.882], [2.246, 9.148, 24.875], [2.246, 3.9, 24.881], [6.111, 2.272, 19.727], [2.181, 2.248, 20.253], [9.242, 3.896, 24.88], [0.499, 9.474, 23.058], [3.988, 1.502, 22.875], [0.579, 4.18, 20.143], [2.244, 6.705, 24.822], [5.657, 0.268, 21.237], [7.494, 1.498, 22.873], [0.122, 1.005, 19.176], [1.911, 9.108, 14.282], [5.816, 5.622, 21.303], [2.828, 3.249, 17.936], [5.759, 4.063, 18.856], [10.089, 8.044, 14.18], [3.984, 6.75, 22.858], [5.439, 9.684, 18.871], [0.498, 7.998, 24.443], [5.748, 9.144, 24.87], [2.246, 0.094, 23.356], [7.496, 9.47, 23.052], [3.932, 0.669, 18.986], [4.667, 8.71, 17.443], [3.994, 9.475, 23.058], [9.358, 9.638, 19.136], [0.496, 2.751, 24.463], [4.215, 1.655, 20.721], [9.247, 6.7, 24.81], [0.042, 2.216, 20.82], [9.246, 5.331, 23.342], [2.246, 5.338, 23.347], [4.321, 6.736, 20.638], [4.331, 5.551, 19.02], [5.749, 3.897, 24.881], [7.24, 5.25, 19.107], [9.081, 7.872, 20.083], [5.744, 6.703, 24.809], [0.498, 1.502, 22.876], [7.496, 2.749, 24.459], [2.411, 5.767, 21.158], [9.308, 0.304, 21.214], [9.245, 9.141, 24.868], [1.816, 0.311, 16.403], [1.952, 1.29, 18.365], [9.248, 0.088, 23.351], [2.298, 10.405, 21.142], [7.494, 6.744, 22.854], [2.562, 4.292, 19.67], [4.662, 9.791, 14.317], [2.86, 8.886, 16.351], [1.868, 9.669, 18.704], [0.818, 1.3, 15.677], [1.88, 6.072, 18.712], [1.046, 4.996, 16.579], [0.909, 6.222, 17.494], [8.683, 9.428, 15.127], [3.892, 2.03, 15.977], [1.669, 6.686, 13.832], [5.389, 1.84, 16.258], [0.993, 8.11, 13.65], [10.1, 6.357, 18.267], [4.302, 3.598, 20.448], [1.542, 2.207, 14.659], [3.637, 8.63, 20.088], [5.824, 0.623, 17.033], [1.156, 8.23, 20.545], [1.332, 7.451, 16.706], [5.895, 3.156, 16.916], [10.084, 0.648, 15.201], [4.173, 7.397, 14.583], [5.926, 1.569, 14.712], [3.33, 4.899, 14.86], [5.285, 8.367, 14.016], [2.215, 9.228, 20.154]]}, "structure_after_r2SCAN": {"cell_angstrom": [10.5, 10.5, 30.0], "elements": "O O Si Si Si Si O Si O O O Si O O O O O O O O Si Si Si Si O O O O O O O Si O O O O O O Si O Si O O O Si Si Si Si O O Si Si Si O O O Si O O O O O O Si Si Si O O O O O O Hf O O O Hf O Hf O O Hf Hf O Hf O O O O Hf O Hf Hf O O O O O O O O O O O O O O O O Hf O O Hf Hf O Hf O O O O Hf Hf Hf O Hf Hf Hf Hf O O O O O O Hf O O O O Hf Hf O O Hf O Dy O P O O P Dy O O P P O O O O O O O O O O O O P P", "tags": "01000011111001110101001001000010001001101101101111101111101100010011000011211122222122212221112211222121211111121222211212121221121122211211212111111111111111111111111111", "positions_angstrom": [[1.488, 1.186, 6.918], [3.917, 1.402, 10.046], [5.208, 3.607, 6.262], [2.001, 6.512, 8.483], [0.108, 1.765, 7.613], [2.524, 10.424, 6.692], [0.364, 3.74, 11.002], [8.298, 0.961, 11.988], [3.347, 3.566, 11.358], [3.877, 1.49, 12.799], [7.229, 2.213, 11.98], [10.142, 4.735, 7.913], [2.964, 9.984, 8.211], [9.775, 8.576, 9.987], [4.688, 9.411, 10.05], [8.093, -0.039, 13.187], [0.076, 7.246, 5.119], [7.105, 8.516, 10.682], [6.92, 10.474, 6.131], [5.802, 0.037, 12.116], [5.449, 0.636, 6.465], [6.545, 5.991, 6.404], [4.359, 4.802, 11.482], [3.738, 6.014, 6.127], [5.057, 3.62, 7.879], [6.634, 3.774, 9.87], [7.717, 6.801, 5.648], [5.443, 2.107, 5.785], [2.614, 6.814, 5.295], [1.752, 9.341, 5.76], [1.81, 7.284, 9.896], [5.653, 4.68, 8.942], [9.348, 0.839, 7.103], [1.266, 7.563, 7.487], [6.477, 8.187, 14.602], [9.539, 5.99, 7.092], [3.376, 6.123, 7.712], [5.182, 8.11, 12.41], [9.665, 4.791, 10.756], [9.103, 8.836, 6.234], [5.733, 9.166, 11.249], [0.167, 1.735, 9.24], [10.342, 3.314, 7.132], [9.77, 1.616, 11.884], [7.022, 3.708, 11.448], [9.23, 7.217, 6.048], [3.233, 1.968, 11.4], [5.097, 0.681, 13.437], [4.627, 5.377, 9.985], [9.19, 4.586, 9.212], [0.344, 2.127, 10.826], [4.172, 0.146, 9.09], [3.095, 6.162, 13.802], [8.375, 4.552, 11.692], [10.197, 6.267, 11.083], [0.932, 8.426, 11.994], [0.41, 7.639, 10.674], [7.96, 9.428, 8.328], [1.722, 1.487, 11.328], [8.221, 0.275, 10.5], [6.523, 4.466, 5.836], [3.907, 4.44, 5.699], [3.986, 0.092, 5.945], [8.31, 9.302, 9.885], [1.427, 7.761, 5.87], [8.323, 10.082, 6.901], [5.748, 4.383, 12.209], [3.637, 5.954, 12.321], [5.176, 6.732, 5.937], [1.083, 5.178, 8.523], [6.45, 5.825, 8.055], [5.37, 0.556, 8.084], [7.154, 1.19, 20.45], [5.598, 7.886, 19.809], [7.107, 4.123, 22.729], [8.369, 2.729, 20.321], [2.135, 3.502, 15.685], [7.164, 10.226, 18.972], [7.108, 7.904, 24.108], [0.112, 6.657, 22.526], [3.607, 4.128, 22.738], [5.358, 5.239, 23.012], [3.605, 7.907, 24.113], [8.792, 5.484, 20.944], [5.358, -0.005, 23.02], [0.107, 4.128, 22.738], [8.857, 1.358, 24.5], [8.998, 9.339, 17.055], [1.856, 1.363, 24.508], [3.607, 2.659, 24.132], [5.357, 1.36, 24.498], [-0.152, 6.228, 19.988], [7.146, 6.551, 20.281], [0.411, 2.181, 16.529], [1.857, 9.055, 24.544], [1.857, 3.807, 24.551], [5.739, 2.252, 19.504], [1.828, 2.205, 19.963], [8.854, 3.803, 24.55], [0.11, 9.382, 22.728], [3.6, 1.41, 22.545], [0.203, 4.103, 19.811], [1.856, 6.612, 24.491], [5.283, 0.178, 20.893], [7.106, 1.405, 22.543], [-0.216, 0.959, 18.897], [1.778, 9.054, 14.2], [5.439, 5.487, 20.955], [2.475, 3.173, 17.633], [5.438, 4.083, 18.647], [9.951, 7.962, 13.946], [3.595, 6.658, 22.527], [5.139, 9.673, 18.635], [0.109, 7.905, 24.112], [5.359, 9.051, 24.54], [1.857, 0.001, 23.025], [7.107, 9.378, 22.721], [3.568, 0.603, 18.721], [4.422, 8.625, 17.243], [3.606, 9.382, 22.728], [9.072, 9.568, 18.923], [0.107, 2.658, 24.132], [3.859, 1.624, 20.42], [8.858, 6.608, 24.48], [-0.309, 2.177, 20.521], [8.857, 5.239, 23.012], [1.857, 5.245, 23.016], [3.946, 6.664, 20.341], [3.953, 5.51, 18.698], [5.36, 3.805, 24.55], [6.908, 5.283, 18.784], [8.684, 7.757, 19.73], [5.355, 6.611, 24.478], [0.109, 1.41, 22.545], [7.107, 2.656, 24.128], [2.003, 5.726, 20.817], [8.94, 0.211, 20.904], [8.856, 9.048, 24.538], [1.774, 0.341, 16.113], [1.6, 1.246, 18.081], [8.859, -0.005, 23.021], [1.86, 10.319, 20.811], [7.106, 6.651, 22.524], [2.192, 4.241, 19.346], [4.558, 9.781, 14.213], [2.542, 8.8, 16.294], [1.524, 9.612, 18.349], [0.688, 1.196, 15.34], [1.505, 5.988, 18.361], [0.725, 4.91, 16.211], [0.537, 6.114, 17.14], [8.544, 9.286, 14.944], [3.744, 2.131, 15.663], [1.552, 6.65, 13.651], [5.189, 1.863, 16.078], [0.882, 8.076, 13.517], [9.715, 6.194, 17.898], [3.912, 3.57, 20.15], [1.361, 2.153, 14.335], [3.165, 8.498, 19.798], [5.493, 0.632, 16.887], [0.631, 8.228, 20.112], [0.939, 7.375, 16.397], [5.706, 3.152, 16.759], [10.059, 0.404, 14.837], [4.028, 7.395, 14.484], [5.858, 1.552, 14.606], [3.187, 4.903, 14.748], [5.158, 8.354, 13.953], [1.789, 9.157, 19.816]]}, "notes_on_the_results": {"known_limit": "Where our DFT code holds a lanthanide's 4f shell in the core, it uses pslibrary's PAW files with an added f projector. That projector was set by agreement with VASP, so a repeat in VASP isn't wholly independent. "}, "run_times": ["melt and quench of 2 cells with the learned potential PET-MAD, 64 runs (170 atoms): 3,767 to 6,128 s each on 4 vCPUs (AMD EPYC).", "r²SCAN relaxation in our DFT code, 128 runs (170 atoms): 126 to 942 s each on 16 vCPUs (AMD EPYC, Intel Xeon).", "HSE06 single point in our DFT code, 4 runs (170 atoms): 458 to 932 s each on 16 vCPUs (AMD EPYC, Intel Xeon)."]}